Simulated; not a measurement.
{"fragment": "Ru(CH3C(O)CHC(CH2)O)(acac)2", "formula": "RuC15H20O6", "abbreviations": {"acac": "acetylacetonate, C5H7O2"}, "face": "Ru(0001)", "about": "Part of a network of reactions for the thermal atomic layer deposition of Ru on itself. The slab was cut from the crystal at rev-vdW-DF2's lattice (a = 2.711, c = 4.276 Å), and is 6.4 Å thick, with its lowest 50% of atoms held. In rev-vdW-DF2's tests of this slab with Cl, CO and an adatom, a finer k-mesh than the energies' moved an energy of adsorption by up to 0.01 eV (0.5%), a wider cell (where the site was the same) by 0.01 eV (0.6%), and more held layers by 0.07 eV (3.3%), where the percentages are of those energies' mean size.", "method": "Plane-wave PAW DFT. rev-vdW-DF2 made the structures and vibrations, from starts that learned potentials proposed, and r²SCAN+rVV10, optB88-vdW and RPBE are single points on those structures. optB88-vdW is close kin to rev-vdW-DF2, so their agreement shows little, and RPBE has no dispersion, so it binds large fragments too weakly. A star marks what is adsorbed. Each fragment is alone in its cell on a clean face, where a film that grows is crowded and rough. Energies are electronic, with no zero-point energy unless they say so. The slab is Ru100, with its lowest 50 atoms held, in a cell of 1.59 nm² by 27.5 Å, with a dipole correction. Its k-mesh is 2×2 shifted for structures and 3×3 shifted for energies, which are extrapolated from a Gaussian smearing of 0.2 eV. Each energy had a search for lower electronic states. rev-vdW-DF2's also tested for a magnet, and the other methods have spin only where it found one. Free molecules and solids were relaxed in rev-vdW-DF2 too, in cells and meshes of their own, and each method has one cutoff for them and the slab. Atoms count as bonded within 1.22 times the sum of their covalent radii plus 0.1 Å, and hollows of different stacking aren't told apart. Wavenumbers are with the slab held still, so by the reduced mass the stretch of a bond to one of its atoms is too low, by up to about half where that atom is much the lighter.", "search": "The learned potential PET-MAD relaxed 64 starts, which were made by docking it at random sites. It then tried 32 changes to the lowest. Another learned potential relaxed 96 more starts. DFT relaxed 3 of the proposed structures.", "known_errors": ["Against 9 binding energies of H, O and small molecules on Ru, Rh and Ir, derived from measurements, the mean absolute error was 0.33 eV (29% of the mean size) in rev-vdW-DF2, 0.49 (43%) in r²SCAN+rVV10, 0.33 (29%) in optB88-vdW and 0.29 (25%) in RPBE. In rev-vdW-DF2, all of them were too strong. RPBE's error is mostly that of NH₃ and two alkanes, which it binds too weakly or not at all. In rev-vdW-DF2, 7 differences between them of over 0.2 eV (0.61 on average) were 25% off, and 100% had the right sign. So rev-vdW-DF2 missed our pass mark (0.2 eV and 25%, with differences under 50% off and 85% right in sign). Trends between faces are barely tested. No measured case had a halogen, a precursor or a large ligand, or was on Mo or a compound.", "In all 26 whole reactions that were checked against tabulated enthalpies (of metal halides, carbonyls and RuO₄), all four methods put the way from the gaseous precursor to the film too far uphill, by a mean 1.6 to 1.9 eV a molecule (47% to 57% of the mean size). Their spread doesn't show this error, and how it's shared among the steps is unknown.", "A random 75 early fragments were searched again, about three times as hard and from another seed. In rev-vdW-DF2 that found a state over 0.1 eV lower (3% of a mean formation energy) in 6 of them, by at most 0.8 eV. The larger ones among them had had about 50 to 65 starts on PET-MAD, where later ones have 112."], "first_starts_that_became_something_else_on_PET-MAD": {"Ru(CH3C(O)CHC(CH2)O)(acac)* + acac*": 4, "Ru(acac)2* + CH3C(O)CHC(CH2)O*": 3, "Ru(CH3C(O)CHC(CH2)O)2(acac)* + H*": 1, "RuH(CH3C(O)CC(CH2)O)(acac)2*": 1, "others": 1}, "formation_energy_eV": {"reaction": "Ru(solid) + 15 CH4(g) + 6 H2O(g) → Ru(CH3C(O)CHC(CH2)O)(acac)2* + 26 H2(g)", "rev-vdW-DF2": 12.62, "r²SCAN+rVV10": 13.51, "optB88-vdW": 12.24, "RPBE": 21.06, "range": "8.82 eV, 59% of their mean size (1.27 eV without RPBE)", "signs": "agree"}, "in_rev-vdW-DF2": {"bonded": "Ru to 2 Ru; C to 1 Ru (×6); O to 1 Ru (×5); H to 1 Ru", "bonds_to_the_slab_Å": {"Ru1–Ru(s)": [2.41, 2.89], "C2–Ru(s)": [2.18], "O6–Ru(s)": [2.05], "C7–Ru(s)": [2.2], "O14–Ru(s)": [2.1], "O20–Ru(s)": [2.11], "C21–Ru(s)": [2.24], "C24–Ru(s)": [2.49], "H27–Ru(s)": [1.9], "O28–Ru(s)": [2.2], "C35–Ru(s)": [2.26], "C37–Ru(s)": [2.38], "O42–Ru(s)": [2.17]}, "own_bonds_Å": {"C2–C5": 1.45, "C5–O6": 1.32, "C5–C7": 1.47, "C7–C9": 1.43, "C9–C10": 1.49, "Ru1–O14": 2.09, "C9–O14": 1.33, "C15–C19": 1.51, "C19–O20": 1.29, "C19–C21": 1.43, "C21–C23": 1.45, "C23–C24": 1.49, "C24–H27": 1.17, "Ru1–O28": 2.12, "C23–O28": 1.34, "C29–C33": 1.51, "Ru1–O34": 2.02, "C33–O34": 1.29, "C33–C35": 1.43, "C35–C37": 1.47, "C37–C38": 1.51, "Ru1–O42": 2.03, "C37–O42": 1.34}, "bader_charge_e": -1.74, "bader_charges_e": {"Ru1": 0.93, "C2": -0.16, "C5": 0.64, "O6": -1.05, "C7": -0.12, "C9": 0.58, "C10": -0.02, "O14": -1.09, "C15": -0.0, "C19": 0.74, "O20": -1.11, "C21": -0.13, "C23": 0.54, "C24": -0.06, "O28": -1.07, "C29": 0.01, "C33": 0.73, "O34": -1.1, "C35": -0.13, "C37": 0.52, "C38": 0.01, "O42": -1.02}, "work_function_eV": {"clean": 5.29, "with_it": 3.78}, "d_band_centre_of_the_bonded_atoms_when_clean_eV": -1.46, "largest_move_of_a_slab_atom_Å": 0.12, "wavenumbers_cm-1": "54 66 83 90 99 106 117 135 138 144 147 153 167 174 181 195 196 208 218 229 237 248 256 263 274 277 285 288 300 312 321 336 344 350 389 391 400 406 417 429 438 451 459 467 508 510 549 563 583 611 620 630 660 680 782 792 799 858 864 875 883 895 898 909 945 958 969 973 979 985 988 994 995 997 1003 1125 1135 1140 1178 1197 1220 1229 1266 1273 1300 1308 1324 1329 1337 1343 1366 1377 1378 1388 1390 1394 1407 1408 1412 1416 1418 1420 1431 1435 1447 1519 2126 2542 2871 2873 2919 2935 2940 2960 2961 2990 2997 3003 3023 3027 3041 3047 3048 3058 3061 3097", "poses_and_their_eV_above_it_on_the_structures_mesh": [["Ru to 2 Ru; C to 1 Ru (×6); O to 1 Ru (×5); H to 1 Ru", 0.0], ["Ru to 3 Ru; C to 1 Ru (×5); O to 1 Ru (×5)", 0.06], ["Ru to 3 Ru; C to 1 Ru (×4); O to 1 Ru (×4)", 0.13]], "structure_Å": "Ru1 0.00 0.00 2.22; C2 -5.74 2.44 2.21; H3 -6.56 1.88 2.66; H4 -5.63 3.46 2.59; C5 -4.47 1.75 2.12; O6 -3.36 2.45 2.05; C7 -4.44 0.28 2.22; H8 -5.33 -0.19 2.64; C9 -3.26 -0.51 2.20; C10 -3.26 -1.93 2.67; H11 -2.83 -2.68 1.95; H12 -4.26 -2.27 2.97; H13 -2.55 -2.04 3.50; O14 -2.08 0.09 2.05; C15 -0.62 -6.33 3.25; H16 0.35 -6.67 3.61; H17 -1.29 -6.15 4.11; H18 -1.09 -7.13 2.64; C19 -0.55 -5.05 2.47; O20 -1.68 -4.53 2.14; C21 0.73 -4.41 2.29; H22 1.56 -4.96 2.72; C23 0.97 -2.99 2.14; C24 2.32 -2.50 2.54; H25 2.22 -1.80 3.38; H26 3.00 -3.32 2.77; H27 2.89 -1.78 1.81; O28 -0.06 -2.12 2.16; C29 3.87 1.42 3.47; H30 3.77 1.58 4.56; H31 4.49 2.23 3.06; H32 4.37 0.46 3.31; C33 2.50 1.42 2.85; O34 1.84 0.32 2.98; C35 2.00 2.64 2.30; H36 2.62 3.51 2.54; C37 0.57 2.96 2.21; C38 0.12 4.23 2.90; H39 -0.95 4.42 2.71; H40 0.71 5.11 2.61; H41 0.25 4.08 3.99; O42 -0.35 1.99 2.22; Ru(s) 0.93 0.08 -0.01; Ru(s) -1.81 0.12 -0.03; Ru(s) -5.91 2.45 0.04; Ru(s) -3.17 2.50 0.01; Ru(s) -4.54 0.07 0.03; Ru(s) -1.83 -4.60 0.03; Ru(s) 0.91 -4.63 0.07; Ru(s) 2.31 -2.24 0.06; Ru(s) -0.45 -2.23 0.00; Ru(s) 2.30 2.46 0.07; Ru(s) -0.45 2.50 0.11"}, "run_times": ["a search for a fragment's poses with the learned potential PET-MAD (142 atoms): 916 s on 16 vCPUs (AMD EPYC).", "relaxations with a learned potential, and not DFT (142 atoms): 39 s on one shared H100.", "rev-vdW-DF2 relaxation of a slab, 4 runs (100 to 142 atoms): 82 to 702 s each on 16 vCPUs (AMD EPYC).", "rev-vdW-DF2 single point on a slab, with a search for lower electronic states, 4 runs (100 to 142 atoms): 43 to 1,062 s each on 16 vCPUs (AMD EPYC).", "r²SCAN+rVV10 single point on a slab, with a search for lower electronic states, 2 runs (100 to 142 atoms): 330 to 443 s each on 16 vCPUs (AMD EPYC).", "optB88-vdW single point on a slab, with a search for lower electronic states, 2 runs (100 to 142 atoms): 94 to 134 s each on 16 vCPUs (AMD EPYC).", "RPBE single point on a slab, with a search for lower electronic states, 2 runs (100 to 142 atoms): 73 to 93 s each on 16 vCPUs (AMD EPYC).", "rev-vdW-DF2 force constants of an adsorbate by finite differences in the DFT code, 7 runs (142 atoms): 1,296 to 1,814 s each on 16 vCPUs (AMD EPYC)."]}